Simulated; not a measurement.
{"formula": "Mn5Si3", "space_group": "P6_3/mcm", "property": "relaxed structure and ground state", "method": {"name": "optB88-vdW", "program": "VASP 6.6.1", "in_general": "The crystal is relaxed with density functional theory in VASP, a plane-wave PAW code, using optB88-vdW, a nonlocal van der Waals functional, with spin. DFT starts from a learned potential's guess (PET-MAD or PET-OMat) where that lies near the starting structure, and from the starting structure too where the guess goes far. A few collinear magnetic orders are tried wherever a moment survives, and the relaxation keeps the starting symmetry unless such an order lowers it. All this is at 0 K, for perfectly ordered crystals, without zero-point energy, spin–orbit coupling or a Hubbard U. VASP gives the energies, forces and stresses, and our own optimiser moves the atoms and the cell, with the stress corrected for the finite cutoff.", "caveats": ["This functional's exchange is a GGA's, which makes a magnetic insulator's gap far too narrow, or closes it. In our test rev-vdW-DF2 gave NiCl₂ 1.0 eV, where HSE06 gave 4.2."]}, "notes": ["This functional's exchange is a GGA's, which makes a magnetic insulator's gap far too narrow, or closes it. In our test rev-vdW-DF2 gave NiCl₂ 1.0 eV, where HSE06 gave 4.2."], "caution": "Some of these results are doubtful; see the notes after them.", "values": {"volume_Å3_per_atom": 11.55, "density_g_per_cm3": 6.45, "formation_energy_eV_per_atom": -0.267, "band_gap_eV": 0.0, "magnetic_order": "antiferromagnetic", "net_spin_moment_μB_per_formula_unit": 0.0, "largest_atomic_spin_moment_μB": 2.61}, "structure": {"cell": {"a": 6.778, "c": 4.644}, "sites": [["Mn", "4d", "1/3", "2/3", 0], ["Mn", "6g", 0.2327, 0, 0.25], ["Si", "6g", 0.6033, 0, 0.25]], "relaxed_in": "optB88-vdW", "starting_structure": "a measured one from the Crystallography Open Database", "before_relaxation": {"space_group": "P6_3/mcm", "cell": {"a": 6.91, "c": 4.814}, "sites": [["Mn", "4d", "1/3", "2/3", 0], ["Mn", "6g", 0.2358, 0, 0.25], ["Si", "6g", 0.5992, 0, 0.25]]}}, "measured": ["Measured at an unlisted temperature: a = 6.910 Å and c = 4.814 Å (Acta Chemica Scandinavica, 1960; COD 9016260). The relaxed volume is 7.2% smaller. In the measured cell, the relaxed fractional coordinates put every atom within 0.03 Å of its measured place."], "notes_on_the_results": {"notes": ["Relaxed Mn₅Si₃: space group P6_3/mcm, 16 atoms in the primitive cell, 11.55 Å³ per atom, 6.45 g/cm³", "Neighbours: Mn1 has 8 Mn (2 at 2.32 and 6 at 2.91 Å) and 6 Si at 2.38 Å. Mn2 has 5 Si (2 at 2.34, 1 at 2.51 and 2 at 2.57 Å) and 10 Mn (2 at 2.73, 4 at 2.81 and 4 at 2.91 Å). Si has 9 Mn at 2.34 to 2.57 Å and 2 Si at 2.71 Å.", "Formation energy: −0.267 eV per atom, from antiferromagnetic γ-Mn (space group I4/mmm, not its usual form) and Si (space group Fd-3m).", "Magnetism: antiferromagnetic, with no net moment. Spins are opposed in 2/3 of the Mn2–Mn2 pairs at 2.73 Å and in 2/3 at 2.81 Å. The spins form alternating (100) layers, 1.4 to 3.1 Å apart. The moments within atomic spheres, whose radii are about 0.4 of each atom's shortest bond and so grow with it, are Mn1 ±0.15; Mn2 ±2.61 and ±0.90 μB.", "This is the lowest state found from 25 collinear starts. On one structure close to the final one, rougher runs with fewer k-points give the states these energies in meV per magnetic atom, by the share of Mn2–Mn2 pairs that are opposed: this order (2/3 at 2.73 Å, 2/3 at 2.80 Å and 2/3 at 4.31 Å), −50; 2/3 at 2.73 Å, 2/3 at 2.80 Å and none at 4.31 Å, −43; 2/3 at 2.73 Å, 1/3 at 2.80 Å and all at 4.31 Å, −34; 2/3 at 2.73 Å, half at 2.80 Å and half at 4.31 Å, −33; parallel (0.8 μB on Mn), 0. With each relaxed and with the full k-points, this state lies 6.4 meV per magnetic atom below the state whose large Mn spins are parallel. The list leaves out further states, from −13.9 up. The atoms that count as magnetic here are 3/5 of the Mn.", "This order opposes as many of the nearest spins as it can, but they form triangles, whose three spins can't all be opposed. So a non-collinear order, which this search leaves out, may be lower.", "This order strains the crystal by up to 0.9% and shifts atoms by up to 0.08 Å, which is averaged out in the structure above.", "Band gap (optB88-vdW): none, so it is a metal. The density of states at the Fermi level, averaged over about 0.1 eV, is 0.95 per eV per atom."], "on_the_method": {"caveats": ["This order opposes as many of the nearest spins as it can, but they form triangles, whose three spins can't all be opposed. So a non-collinear order, which this search leaves out, may be lower."]}}, "run_times": {"this_calculation": ["VASP, optB88-vdW single point, 39 runs: from 77 s (16 atoms, 175 k-points, light settings) to 4.5 h (32 atoms, 144 k-points, spin-polarised, light settings) on 32 vCPUs, summing to 12 h.", "The learned potential PET-OMat, finite-difference Hessian to precondition DFT's relaxation, 14 runs: from 8 s (16 atoms) to 15 s (32 atoms) on 4 vCPUs, summing to 2.8 min.", "VASP, optB88-vdW relaxation, 14 runs: from 8.9 min (16 atoms, 175 k-points, spin-polarised, 4 steps) to 4.5 h (32 atoms, 72 k-points, spin-polarised, 7 steps) on 32 vCPUs, summing to 15 h.", "VASP, optB88-vdW single point with band energies (32 atoms, 162 k-points, bands at 84 k-points, spin-polarised): 46 min on 32 vCPUs (Intel Xeon).", "Together these used 868 vCPU-hours."]}}